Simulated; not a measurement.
{"formula": "MnIrS3", "space_group": "R-3", "property": "band gap", "method": {"name": "HSE06, without phonons or spin–orbit coupling", "program": "dft", "known_error": "In our tests HSE06 and r²SCAN disagreed on which magnets are half-metals, as on Co₂MnSi and Co₂FeSi, and we have no test of one spin's gap against measurement."}, "notes": ["HSE06 exaggerates a metal's splitting of the spins, and can make a half-metal of one that really has no such gap, or no moments.", "The calculation keeps the crystal's symmetry, so it could miss a gap that needs orbitals or charges to order, or atoms to pair.", "The remaining notes are on the crystal's structure and ground state.", "Without a U, r²SCAN can turn an insulating sulfide or selenide with moments into a metal, as r²SCAN did GaV₄S₈ in our tests, though most such metals had no gap in HSE06 either.", "r²SCAN can give a metal moments that are too large, or that the real one lacks, and can choose the wrong order."], "caution": "The crystal's structure or ground state is in some doubt; see the notes after the results.", "structure": {"cell": {"a": 6.134, "c": 16.032}, "sites": [["Mn", "6c", 0, 0, 0.1453], ["Ir", "6c", 0, 0, 0.3436], ["S", "18f", 0.0152, 0.3135, 0.2523]], "relaxed_in": "r²SCAN", "starting_structure": "a calculated one from the Alexandria database"}, "values": {"band_gap_eV": 0.0, "gap_of_one_spin_eV": 2.06}, "ground_state": {"method": "r²SCAN", "program": "dft", "energy_above_hull_meV_per_atom": 106, "band_gap_eV": 0.0, "band_gap_with_spin_orbit_eV": 0.0, "magnetic_order": "ferromagnetic"}, "notes_on_the_results": {"notes": ["It is a half-metal in HSE06: the minority spin has a gap of 2.06 eV, with the Fermi level about 0.5 eV above the gap's lower edge.", "In r²SCAN it is a half-metal too.", "The remaining notes are on the crystal's structure and ground state.", "The Mn ions lie on a symmetry axis and, by a rough count from the net moment, may have their d level partly filled, and no run started from a Jahn–Teller distortion that alternates from ion to ion. So r²SCAN could have missed a gap that needs such a distortion, or an order of the orbitals or charges."]}, "run_times": {"this_property": ["HSE06 single point with band energies, 2 runs (10 atoms, 98 k-points, bands at 13 k-points, spin-polarised): 55 to 58 s each on 16 vCPUs (AMD EPYC).", "PBEsol+U single point, 2 runs (10 atoms, 16 k-points, spin-polarised): 5 to 6 s each on 4 vCPUs (AMD EPYC).", "PBEsol+U search for the lowest filling of the orbitals (10 atoms, 16 k-points, spin-polarised, light settings): 4 s on 4 vCPUs (AMD EPYC).", "Together these used 31 vCPU-minutes."]}}